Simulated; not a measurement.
{"formula": "FeZr2F11", "space_group": "Ibam", "property": "band gap", "method": {"name": "HSE06, without phonons or spin–orbit coupling", "program": "dft", "known_error": "In our tests on 44 magnetic insulators of 3d metals, HSE06 missed the measured gap, mostly an edge of absorption, by 0.7 eV on average, and was usually too wide."}, "notes": ["Whether the gap is direct is judged in the zone of the magnetic cell, which is twice as large as the crystal's primitive cell and folds its bands.", "Excitations within a partly filled d shell can absorb light far below this gap.", "The remaining notes are on the crystal's structure and ground state.", "r²SCAN+U can choose the wrong magnetic order, or give one to a crystal that really has none."], "values": {"band_gap_eV": 5.13, "gap_type": "direct", "least_direct_gap_eV": 5.13, "sizes_of_the_largest_moments_within_atomic_spheres_μB": {"Fe": 4.1, "F": 0.1}}, "structure": {"cell": {"a": 7.813, "b": 9.629, "c": 10.128}, "sites": [["Fe", "4a", 0, 0, 0.25], ["Zr", "8j", 0.1264, 0.311, 0], ["F", "4d", 0.5, 0, 0], ["F", "8j", 0.1369, 0.7155, 0], ["F", "16k", 0.0801, 0.137, 0.131], ["F", "16k", 0.2354, 0.3995, 0.1527]], "relaxed_in": "r²SCAN+U (U = 2.5 eV on Fe)", "starting_structure": "a calculated one from the Alexandria database"}, "ground_state": {"method": "r²SCAN+U", "program": "dft", "energy_above_hull_meV_per_atom": 102, "band_gap_eV": 3.62, "magnetic_order": "antiferromagnetic"}, "run_times": {"this_property": ["HSE06 single point with band energies (56 atoms, 8 k-points, bands at 6 k-points, spin-polarised): 82 s on 32 vCPUs (Intel Xeon)."]}}